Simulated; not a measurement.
{"formula": "Ta3VRu", "space_group": "C2/m", "property": "Mössbauer parameters", "of": {"nucleus": "99Ru"}, "method": {"name": "r²SCAN", "program": "dft", "known_error": "In our tests its isomer shifts missed 11 measured ones by 0.06 mm/s on average, of a range of 1.9."}, "notes": ["The parameters are for atoms at rest. Velocities are for the γ ray of 89.4 keV. The coupling is eQVzz, for the excited level's tabulated quadrupole moment Q of +231 mb (Stone, IAEA, INDC(NDS)-0833, 2021).", "The hyperfine field rests on the calculated magnetic order, leaves out its orbital and dipolar parts, which can be as large, and isn't given as a value. In our tests on two oxides, with parallel spins, it was 0.9 and 2.9 times the measured one.", "The isomer shift is against Ru metal, from the density at the nucleus by a straight line that is fitted to the measured shifts of 11 sites. Four of those are complex ions, which we calculated in salts of our own choice. We haven't compared this nucleus's calculated couplings with measured ones.", "Spin–orbit coupling is left out, which can move the gradients at and beside Ta. In our tests it moved some heavy elements' by next to nothing, and Bi's in Bi₂Se₃ by over half.", "The gradients are those of the magnetic state, whose order, uneven filling of the orbitals or slight distortion can give a site a gradient or an asymmetry that the structure's symmetry forbids."], "caution": "The crystal's structure or ground state is in some doubt; see the notes after the results.", "structure": {"cell": {"a": 10.153, "b": 3.15, "c": 10.089, "beta": 90.7}, "sites": [["Ta", "4i", 0.1426, 0, 0.4546], ["Ta", "4i", 0.251, 0, 0.7495], ["Ta", "4i", 0.3561, 0, 0.0483], ["V", "4i", 0.45, 0, 0.3463], ["Ru", "4i", 0.0501, 0, 0.1514]], "relaxed_in": "r²SCAN", "starting_structure": "a calculated one from the Alexandria database"}, "values": {"sites": {"Ru": {"isomer_shift_mm_per_s": 0.01, "quadrupole_coupling_mm_per_s": 0.33, "Vzz_1e21_V_per_m2": 4.21, "asymmetry": 0.5, "Vzz_axis": "along b", "contact_hyperfine_field_T": null}}}, "ground_state": {"method": "r²SCAN", "program": "dft", "energy_above_hull_meV_per_atom": 70, "magnetic_order": "antiferromagnetic", "kind_of_order_is_decided_in_this_method": false}, "notes_on_the_results": {"notes": ["At Ru the calculation gives a contact hyperfine field of size 0.4 T.", "By Löwdin's projections, Ru's d orbitals hold 7.31 electrons, and dxy + dx²−y² − (dxz + dyz)/2 − dz² is +0.01, with z along the axis of Vzz. These counts move charge from anions to cations, so they compare only between sites with like neighbours, and to about 0.03 electron. A positive imbalance makes Vzz more positive, but uneven p orbitals, which aren't counted, often outweigh it.", "The remaining notes are on the crystal's structure and ground state.", "The magnetic order is undecided, since the lowest states are too close to rank with confidence. Only some starts reach its moments, and DFT often gives such a metal moments that the real one lacks, so this one's may not be real."]}, "run_times": {"this_property": ["r²SCAN single point with electric field gradients, 2 runs (10 atoms, spin-polarised): 3.3 min (1,176 k-points) and 6.8 min (2,560 k-points) on 16 vCPUs (AMD EPYC).", "r²SCAN single point (10 atoms, 576 k-points, spin-polarised): 85 s on 16 vCPUs (AMD EPYC).", "Together these used 3.1 vCPU-hours."]}}